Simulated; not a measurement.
{"formula": "Y2Pd3PtAl2", "space_group": "P3m1", "property": "orbital make-up of the electronic states", "method": {"name": "r²SCAN, with Löwdin's projections of the states", "program": "our DFT code", "known_error": "In our tests on 61 crystals, our DFT code and VASP agreed within 0.05 eV on a centre and 1 point on a share nine times in ten, but another choice of orbitals often changes a share by 10 to 60% of itself, and typically moves a centre by 0.1 eV, or by 0.3 for an early metal's d and 0.7 for a metal's p."}, "notes": ["Our DFT code projects the states on free atoms' orbitals, made orthogonal by Löwdin's method, and our own script averages over energy, so counts and shares are approximate.", "A shell's centre is the mean energy of the middle 80% of its filled states, over all its element's atoms, and its marks are the means around their 10% and 90% points. Its count includes its share of the bonds, so a formally empty shell has one too.", "Energies are from the Fermi level, and states are counted down to −12 eV, or −17 for Y 4d and Al 3p. A shell may have gaps between its marks, so its centre is a mean and needn't be a level. Weight in a distant band can pull a mark far out, and the centre too.", "Densities of states are of both spins, and are converged to about 5%, except beside narrow peaks and in dips. Those at the Fermi level are averaged over about 0.1 eV, so beside a steep edge they take in its tail.", "The rest of the states lies in shells that aren't named, such as most elements' outer s, or in no orbital, as between the atoms. Most metals' empty p shells aren't projected on, so their neighbours' counts and shares take in part of that weight.", "The d shell of Y is wide enough to take in part of the neighbours' states, so its weight in the filled states and at the Fermi level can be too high.", "These states are calculated without spin–orbit coupling, which would split Pt 5d."], "structure": {"cell": {"a": 4.334, "c": 9.199}, "sites": [["Y", "1a", 0, 0, 0], ["Y", "1b", "1/3", "2/3", 0.4964], ["Pd", "1a", 0, 0, 0.3301], ["Pd", "1a", 0, 0, 0.6697], ["Pd", "1b", "1/3", "2/3", 0.8234], ["Pt", "1b", "1/3", "2/3", 0.1706], ["Al", "1c", "2/3", "1/3", 0.2402], ["Al", "1c", "2/3", "1/3", 0.7462]], "relaxed_in": "r²SCAN", "starting_structure": "a calculated one from the Open Quantum Materials Database"}, "values": {"filled_shells": {"Y 4d": {"electrons_per_atom": 1.9, "centre_eV": -2.65, "lower_mark_eV": -5.7, "upper_mark_eV": -0.3}, "Pd 4d": {"electrons_per_atom": 9.3, "centre_eV": -3.5, "lower_mark_eV": -4.9, "upper_mark_eV": -2.2}, "Pt 5d": {"electrons_per_atom": 9.0, "centre_eV": -3.69, "lower_mark_eV": -5.1, "upper_mark_eV": -2.2}, "Al 3p": {"electrons_per_atom": 2.2, "centre_eV": -3.13, "lower_mark_eV": -5.6, "upper_mark_eV": -0.4}}, "states_at_the_fermi_level_per_eV_per_atom": 0.53, "mean_states_per_eV_per_atom_in_ranges_from_the_fermi_level": {"−1.5 to 0 eV": 0.41, "−0.3 to 0 eV": 0.5, "0 to 0.3 eV": 0.55, "0 to 1.5 eV": 0.5}, "shares_at_the_fermi_level_percent": {"Al 3p": 34, "Y 4d": 32, "Pd 4d": 10, "Pt 5d": 4, "the rest": 20}, "states_at_the_fermi_level_per_eV_per_atom_of_its_element": {"Y 4d": 0.67, "Pd 4d": 0.14, "Pt 5d": 0.17, "Al 3p": 0.71}}, "ground_state": {"method": "r²SCAN", "program": "our DFT code", "energy_above_hull_meV_per_atom": 13, "magnetic_order": "none"}, "notes_on_the_results": {"notes": ["Within 1.5 eV of the Fermi level the density of states, per eV and atom and averaged over about 0.1 eV, is highest (0.69) at +1.35 eV. Within 1.5 eV of the Fermi level it is lowest (0.24) at +0.70 eV."]}, "run_times": {"this_property": ["Our DFT code, r²SCAN single point with density of states (8 atoms, 400 k-points, 2,268-point k-mesh for the density of states): 22 s on 16 vCPUs (AMD EPYC)."]}}